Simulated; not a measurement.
{"material": "amorphous SiO₂/largely crystalline HfO₂ with an oxide layer of 75% P and 25% Ta", "family": "dipole layers between amorphous silica and largely crystalline hafnia", "design": {"dopant": "Ta", "codopant": "P", "share": 75}, "added_cations_1e14_per_cm2": {"P": 5.44, "Ta": 1.81}, "method": "Learned potentials made this structure. NEP89 quenched the two films, and PET-MAD relaxed them, and then, with every mass set to 25 u, melted the middle of the stack at 5000 K, held it at 3200 K for 4.5 ps, cooled it to 1400 K in 9 ps and then to 100 K, and relaxed it. r²SCAN at 500 eV (PAW, Γ point, dipole correction) then relaxed it for up to 12 steps, towards 0.12 eV/Å. Atoms tagged 0 stayed where the potentials put them, and those tagged 2 moved as one body. The undoped stacks' and crystalline oxides' values were calculated beforehand in the DFT code, with the same PAW files. A threshold shift is the vacuum step of a blank, which is the same stack with a layer of HfO₂, less this stack's. In trials with P alone, no chain of bonds joined the silica to the hafnia in 3 of 16 cells. The shift of such a cell is that of two separate faces with the oxide between them, and not of a bonded gate stack.", "check_against_measurements": "This method missed its check: for six elements, differences between mean shifts were 0.32 V off, where 0.25 was allowed and predicting no change gives 0.44. That supports a large change's direction, and not its size. The other quantities are unchecked.", "limits": "There is no silicon channel, gate metal or fixed charge, and the layer was put at the interface by hand. The potentials have no explicit long-range electrostatics. PET-MAD's energies favour large dipoles more than r²SCAN's do, so it probably exaggerates differences between layers. The slab's free faces can set its gap. The melt's height is fixed by an assumed volume for each oxide, which the added thickness mostly repeats.", "note": "This is one small glass. Its step scatters from glass to glass by 0.6 to 1.2 V, depending on the layer, so only the mean of many is a prediction. A state's shares are as the DFT code divides it among the atoms, and another division would give other shares.", "zero_of_the_shifts": "The blank only adds HfO₂ to HfO₂, which should shift nothing, yet its vacuum step lies 0.26 ± 0.05 V from that of the stack with no layer, for an unknown cause. So the zero of these shifts is unsure by about that much, and those from the blank were mostly more negative than the measured ones.", "r2SCAN": {"vacuum_step_hafnia_less_silica_eV": -1.291, "slab_gap_eV": 3.919, "highest_filled_state_shares": {"Si": 0.0, "O": 0.96, "Hf": 0.04, "P": 0.0, "Ta": 0.0}, "lowest_empty_state_shares": {"Si": 0.01, "O": 0.35, "Hf": 0.18, "P": 0.01, "Ta": 0.46}, "threshold_shift_V": -0.314, "largest_force_left_eV_per_angstrom": 0.488, "dopants": {"P": {"effective_coordination_number": 3.9, "oxygen_bond_angstrom": 1.537, "share_of_its_oxygens_on_Si": 0.22, "share_of_its_oxygens_on_Hf": 0.57}, "Ta": {"effective_coordination_number": 4.41, "oxygen_bond_angstrom": 1.901, "share_of_its_oxygens_on_Si": 0.22, "share_of_its_oxygens_on_Hf": 0.44}}, "Si_O_Si_bridges": 44, "oxygens_on_one_Si": 8, "O_O_bonds": 0}, "structure_from_the_learned_potentials": {"cell_angstrom": [10.5, 10.5, 31.0], "elements": "Si Si O O Si O O Si O Si Si Si O O O O Si Si O O O O Si O O O O O Si O Si O O O O O Si O Si O Si O O O O O O O O O Si O Si Si Si Si O Si O O O O O Si Si O O O O O O Si O Hf O Hf O O O O O O O O O Hf O Hf Hf O O O O O O Hf Hf O Hf Hf O O O O O O Hf Hf O Hf Hf Hf O O Hf O Hf O O Hf O Hf O O Hf Hf O Hf O O O O O O Hf O O O O Hf O Hf O O P O O P O O O O O O O O O P O O Ta Ta O O P O O O O P O P", "tags": "0110000100011010001011010101101001010110101110000001011100011110110101012221211111212112122112121111211222211121222122222222121122211122112211111111111111111111111111111111", "positions_angstrom": [[4.136, 7.156, 6.691], [7.261, 9.949, 12.324], [7.4, 2.611, 11.458], [8.192, 3.64, 9.01], [0.783, 10.255, 6.343], [3.46, 0.611, 9.375], [5.888, 6.121, 8.91], [4.091, 6.353, 11.936], [10.328, 5.417, 8.288], [1.398, 2.364, 6.837], [1.23, 7.497, 6.262], [5.655, 7.725, 13.958], [8.463, 9.368, 11.424], [1.045, 3.868, 6.413], [2.526, 2.868, 10.352], [9.166, 0.664, 9.208], [3.33, 0.616, 7.768], [4.938, 7.411, 9.307], [5.193, 6.446, 13.099], [4.761, 0.127, 7.229], [5.193, 1.907, 13.129], [8.199, 5.83, 16.75], [5.347, 4.935, 7.888], [2.994, 3.2, 13.243], [4.253, 4.158, 8.797], [6.407, 8.837, 13.103], [7.31, 9.97, 7.444], [1.331, 6.416, 10.238], [9.372, 8.058, 11.37], [4.71, 5.647, 6.572], [8.52, 3.414, 10.605], [0.608, 2.029, 8.218], [0.932, 1.259, 5.708], [3.159, 0.903, 12.083], [3.703, 7.352, 8.25], [4.044, 4.906, 11.28], [5.804, 9.42, 7.512], [5.034, 2.534, 10.594], [9.289, 5.559, 12.759], [8.168, 1.87, 7.063], [10.465, 1.522, 9.622], [9.794, 10.191, 6.94], [7.428, 1.963, 15.275], [6.263, 0.293, 11.384], [2.674, 6.843, 12.522], [0.265, 6.257, 5.819], [1.03, 7.616, 7.892], [5.348, 8.243, 6.444], [2.071, 10.156, 7.361], [5.714, 8.797, 9.016], [7.937, 3.423, 7.436], [9.958, 2.683, 10.608], [8.584, 0.428, 7.686], [2.58, 1.249, 10.587], [3.93, 3.667, 10.279], [1.237, 6.782, 11.827], [6.418, 3.913, 7.259], [10.377, 4.962, 6.726], [2.784, 7.264, 5.834], [4.496, 7.451, 10.828], [0.416, 8.198, 11.9], [8.69, 4.719, 11.528], [1.075, 0.678, 10.439], [0.256, 6.779, 9.057], [5.996, 1.86, 11.671], [8.671, 7.035, 12.439], [2.973, 2.084, 7.138], [9.509, 7.517, 9.82], [0.846, 8.879, 5.492], [0.397, 5.654, 12.623], [8.918, 4.305, 6.481], [9.419, 5.22, 15.852], [3.588, 0.325, 25.444], [10.208, 7.322, 23.98], [6.074, 2.073, 23.68], [8.397, 5.816, 21.398], [6.072, 5.572, 23.688], [0.96, 9.051, 20.285], [4.313, 7.014, 16.649], [7.142, 8.227, 17.862], [9.78, 3.91, 16.729], [7.486, 0.893, 17.698], [0.823, 9.071, 23.688], [7.966, 7.869, 20.716], [0.82, 5.573, 23.694], [5.776, 4.243, 20.061], [7.914, 0.511, 13.362], [2.295, 2.073, 25.072], [2.981, 1.043, 16.599], [8.836, 3.821, 25.449], [8.797, 2.078, 23.485], [7.708, 3.818, 20.768], [4.919, 0.482, 21.79], [3.55, 2.08, 23.488], [2.102, 3.58, 21.605], [10.208, 3.822, 23.977], [1.005, 4.961, 20.94], [3.935, 4.19, 18.922], [8.877, 2.205, 21.433], [0.897, 0.614, 19.68], [6.073, 9.072, 23.685], [2.536, 3.046, 17.068], [5.94, 4.27, 16.219], [3.548, 9.07, 23.492], [3.586, 3.822, 25.447], [8.794, 5.572, 23.492], [2.294, 5.571, 25.077], [9.574, 8.99, 21.161], [7.297, 1.038, 21.189], [8.492, 9.613, 17.556], [2.294, 9.071, 25.076], [9.193, 3.852, 18.615], [8.837, 0.325, 25.439], [8.835, 7.322, 25.45], [7.543, 9.071, 25.073], [10.071, 7.093, 21.849], [10.211, 0.323, 23.972], [6.395, 3.821, 25.498], [3.545, 5.572, 23.49], [7.545, 2.073, 25.069], [3.585, 7.322, 25.445], [4.961, 0.323, 23.974], [6.398, 0.324, 25.498], [1.145, 3.821, 25.504], [6.213, 7.771, 19.612], [7.543, 5.571, 25.075], [5.948, 5.953, 18.546], [3.425, 2.13, 21.358], [1.148, 0.323, 25.498], [1.145, 7.324, 25.508], [6.395, 7.323, 25.501], [10.289, 8.514, 16.849], [4.903, 3.708, 21.738], [9.965, 0.436, 21.757], [4.957, 3.822, 23.973], [8.797, 9.068, 23.49], [4.28, 8.056, 19.767], [9.916, 3.99, 21.912], [0.823, 2.074, 23.685], [4.958, 7.32, 23.974], [2.205, 6.47, 20.944], [2.388, 7.83, 19.668], [6.394, 6.016, 20.927], [9.962, 2.287, 19.632], [0.845, 7.468, 16.665], [8.999, 5.076, 14.293], [0.241, 6.233, 15.945], [3.626, 8.189, 15.976], [6.111, 9.909, 19.812], [1.55, 7.089, 17.96], [9.404, 9.973, 19.307], [9.86, 1.609, 14.583], [6.524, 7.18, 15.172], [9.591, 5.438, 19.74], [5.305, 1.886, 19.883], [3.628, 9.487, 16.742], [4.25, 8.41, 14.571], [8.562, 0.957, 14.721], [4.85, 1.571, 17.008], [7.218, 3.478, 18.337], [6.276, 6.0, 16.684], [6.538, 2.29, 16.924], [2.538, 2.202, 19.364], [1.564, 0.348, 17.835], [5.921, 0.665, 20.62], [8.504, 10.194, 15.608], [1.394, 4.366, 18.941], [2.176, 0.63, 21.155], [3.268, 1.062, 14.593], [3.588, 1.869, 13.3], [2.06, 7.858, 15.683], [2.622, 3.504, 18.528]]}, "structure_after_r2SCAN": {"cell_angstrom": [10.5, 10.5, 31.0], "elements": "Si Si O O Si O O Si O Si Si Si O O O O Si Si O O O O Si O O O O O Si O Si O O O O O Si O Si O Si O O O O O O O O O Si O Si Si Si Si O Si O O O O O Si Si O O O O O O Si O Hf O Hf O O O O O O O O O Hf O Hf Hf O O O O O O Hf Hf O Hf Hf O O O O O O Hf Hf O Hf Hf Hf O O Hf O Hf O O Hf O Hf O O Hf Hf O Hf O O O O O O Hf O O O O Hf O Hf O O P O O P O O O O O O O O O P O O Ta Ta O O P O O O O P O P", "tags": "0110000100011010001011010101101001010110101110000001011100011110110101012221211111212112122112121111211222211121222122222222121122211122112211111111111111111111111111111111", "positions_angstrom": [[4.136, 7.156, 6.691], [7.401, 9.931, 12.218], [7.477, 2.607, 11.468], [8.192, 3.64, 9.01], [0.783, 10.255, 6.343], [3.46, 0.611, 9.375], [5.888, 6.121, 8.91], [4.212, 6.242, 11.933], [10.328, 5.417, 8.288], [1.398, 2.364, 6.837], [1.23, 7.497, 6.262], [5.91, 7.67, 13.78], [8.762, 9.468, 11.496], [1.045, 3.868, 6.413], [2.594, 2.845, 10.401], [9.166, 0.664, 9.208], [3.33, 0.616, 7.768], [4.938, 7.411, 9.307], [5.34, 6.342, 13.076], [4.761, 0.127, 7.229], [5.289, 1.814, 13.012], [8.548, 5.929, 16.625], [5.347, 4.935, 7.888], [3.115, 3.122, 13.276], [4.253, 4.158, 8.797], [6.553, 8.677, 12.742], [7.31, 9.97, 7.444], [1.401, 6.392, 10.171], [9.552, 8.084, 11.415], [4.71, 5.647, 6.572], [8.561, 3.429, 10.59], [0.608, 2.029, 8.218], [0.932, 1.259, 5.708], [3.198, 0.841, 12.064], [3.703, 7.352, 8.25], [4.233, 4.787, 11.305], [5.804, 9.42, 7.512], [5.135, 2.454, 10.472], [9.394, 5.539, 12.69], [8.168, 1.87, 7.063], [10.471, 1.519, 9.62], [9.794, 10.191, 6.94], [7.847, 2.137, 15.147], [6.447, 0.266, 11.226], [2.778, 6.667, 12.518], [0.265, 6.257, 5.819], [1.03, 7.616, 7.892], [5.348, 8.243, 6.444], [2.071, 10.156, 7.361], [5.714, 8.797, 9.016], [7.937, 3.423, 7.436], [10.001, 2.713, 10.581], [8.584, 0.428, 7.686], [2.584, 1.225, 10.594], [4.017, 3.6, 10.264], [1.366, 6.689, 11.77], [6.418, 3.913, 7.259], [10.377, 4.962, 6.726], [2.784, 7.264, 5.834], [4.519, 7.382, 10.833], [0.604, 8.133, 11.912], [8.687, 4.762, 11.479], [1.076, 0.671, 10.439], [0.256, 6.779, 9.057], [6.095, 1.805, 11.566], [8.83, 7.052, 12.454], [2.973, 2.084, 7.138], [9.572, 7.547, 9.858], [0.846, 8.879, 5.492], [0.488, 5.546, 12.488], [8.918, 4.305, 6.481], [9.738, 5.27, 15.733], [4.245, 0.481, 25.253], [10.865, 7.479, 23.79], [6.731, 2.229, 23.49], [9.013, 5.971, 21.202], [6.729, 5.728, 23.497], [1.602, 9.199, 20.135], [4.626, 6.955, 16.42], [7.715, 8.458, 17.708], [10.132, 3.965, 16.599], [8.07, 1.087, 17.577], [1.48, 9.227, 23.497], [8.579, 7.992, 20.563], [1.478, 5.73, 23.503], [6.35, 4.416, 19.863], [7.754, 0.394, 13.47], [2.952, 2.23, 24.882], [3.461, 1.05, 16.532], [9.494, 3.978, 25.258], [9.454, 2.234, 23.294], [8.338, 3.976, 20.52], [5.52, 0.635, 21.62], [4.207, 2.236, 23.298], [2.743, 3.8, 21.379], [10.865, 3.979, 23.787], [1.617, 5.157, 20.698], [4.521, 4.239, 18.723], [9.484, 2.362, 21.267], [1.454, 0.761, 19.612], [6.73, 9.228, 23.494], [3.092, 3.086, 16.894], [6.294, 4.296, 16.064], [4.206, 9.227, 23.301], [4.243, 3.978, 25.256], [9.452, 5.728, 23.301], [2.951, 5.728, 24.886], [10.19, 9.101, 20.979], [7.876, 1.26, 21.027], [9.075, 9.8, 17.385], [2.951, 9.227, 24.885], [9.622, 3.953, 18.512], [9.494, 0.482, 25.248], [9.492, 7.479, 25.26], [8.2, 9.227, 24.882], [10.735, 7.201, 21.631], [10.868, 0.479, 23.781], [7.052, 3.978, 25.307], [4.202, 5.728, 23.3], [8.202, 2.23, 24.878], [4.242, 7.478, 25.255], [5.618, 0.48, 23.783], [7.055, 0.481, 25.308], [1.802, 3.977, 25.314], [6.799, 7.947, 19.42], [8.2, 5.728, 24.885], [6.38, 6.15, 18.344], [4.017, 2.298, 21.184], [1.805, 0.48, 25.308], [1.802, 7.481, 25.317], [7.052, 7.479, 25.31], [10.697, 8.597, 16.605], [5.546, 3.843, 21.552], [10.566, 0.581, 21.548], [5.614, 3.978, 23.782], [9.454, 9.225, 23.299], [4.863, 8.307, 19.496], [10.547, 4.141, 21.708], [1.48, 2.231, 23.494], [5.615, 7.477, 23.784], [2.865, 6.629, 20.555], [2.977, 8.036, 19.327], [7.0, 6.166, 20.705], [10.503, 2.405, 19.451], [1.211, 7.509, 16.458], [9.186, 5.062, 14.232], [0.574, 6.273, 15.774], [3.955, 8.17, 15.801], [6.769, 10.054, 19.703], [1.925, 7.184, 17.759], [9.999, 10.071, 19.145], [9.95, 1.718, 13.755], [6.863, 7.225, 14.976], [10.165, 5.573, 19.524], [5.875, 1.997, 19.675], [3.969, 9.403, 16.671], [4.585, 8.469, 14.422], [8.819, 1.076, 14.427], [5.368, 1.488, 16.856], [7.634, 3.64, 18.179], [6.618, 6.03, 16.488], [6.984, 2.376, 16.811], [3.109, 2.275, 19.19], [2.052, 0.395, 17.75], [6.52, 0.826, 20.457], [9.125, 10.475, 15.456], [1.99, 4.461, 18.742], [2.718, 0.843, 21.107], [3.478, 0.953, 14.545], [3.704, 1.79, 13.25], [2.409, 7.867, 15.449], [3.192, 3.575, 18.343]]}, "run_times": ["melt and quench of 2 cells with the learned potential PET-MAD, 64 runs (172 atoms): 2,113 to 5,304 s each on 4 vCPUs (AMD EPYC, Intel Xeon).", "r²SCAN relaxation, 128 runs (172 atoms): 117 to 1,075 s each on 16 vCPUs (AMD EPYC, Intel Xeon).", "HSE06 single point, 4 runs (172 atoms): 440 to 732 s each on 16 vCPUs (AMD EPYC, Intel Xeon)."]}